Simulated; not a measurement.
{"formula": "LiAcBe2H8", "space_group": "P-3", "property": "elastic stiffness", "method": {"name": "r²SCAN, from the stresses under strains of about 1% with the atoms relaxed, at 0 K", "program": "dft", "known_error": "In our tests of r²SCAN on semiconductors and insulators without moments, the bulk modulus was typically 6% from the measured one (167 crystals), and the shear modulus 4%, mostly too high (57)."}, "notes": ["The constants are the independent ones, in Voigt's notation, with x along a and y in the plane of a and b.", "The first three moduli are a polycrystal's, as Hill's means of Reuss's and Voigt's bounds, and they give the sound speeds and the Debye temperature. The hydrostatic bulk modulus is a single crystal's, in the limit of zero pressure. The minimum conductivity is Cahill's estimate of what vibrations alone would carry in the same solid fully disordered, at high temperature, and isn't the crystal's.", "An elastically stable crystal can still have unstable vibrations.", "The values leave out spin–orbit coupling.", "The remaining notes are on the crystal's structure and ground state.", "The gap in r²SCAN is typically 20 to 30% too narrow, by our tests."], "values": {"bulk_modulus_GPa": 23.2, "shear_modulus_GPa": 22.3, "young_modulus_GPa": 50.6, "poisson_ratio": 0.14, "elastically_stable": true, "elastic_constants_GPa": {"C11": 59.8, "C12": 3.9, "C13": 2.6, "C33": 71.6, "C44": 14.8, "C14": 0.7, "C15": -0.8}, "density_g_per_cm3": 3.44, "hydrostatic_bulk_modulus_GPa": 23.1, "bulk_modulus_bounds_GPa": [23.1, 23.3], "shear_modulus_bounds_GPa": [20.9, 23.6], "universal_anisotropy_index": 0.65, "bulk_over_shear_modulus": 1.04, "young_moduli_along_x_y_z_GPa": [59.4, 59.4, 71.4], "linear_compressibilities_along_x_y_z_per_TPa": [15.2, 15.2, 12.9], "longitudinal_sound_speed_km_per_s": 3.92, "transverse_sound_speed_km_per_s": 2.54, "mean_sound_speed_km_per_s": 2.79, "debye_temperature_K": 380, "minimum_lattice_thermal_conductivity_W_per_m_K": 1.0}, "structure": {"cell": {"a": 4.604, "c": 6.828}, "sites": [["Li", "1a", 0, 0, 0], ["Ac", "1b", 0, 0, 0.5], ["Be", "2d", "1/3", "2/3", 0.2409], ["H", "2d", "1/3", "2/3", 0.4626], ["H", "6g", 0.0717, 0.3385, 0.1981]], "relaxed_in": "r²SCAN", "starting_structure": "a calculated one from the Alexandria database"}, "ground_state": {"method": "r²SCAN", "program": "dft", "energy_above_hull_meV_per_atom": 13, "magnetic_order": "none"}, "run_times": {"this_property": ["r²SCAN relaxation in a fixed cell for the elastic constants, 5 runs (12 atoms, 192 k-points): from 5 s (1 step) to 29 s (6 steps) on 16 vCPUs (Intel Xeon), summing to 1.7 min."]}}